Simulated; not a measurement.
{"property": "adsorption energy", "adsorbate": "ClF", "adsorbate_name": "chlorine monofluoride", "adsorbate_formula": "ClF", "surface": "α-cristobalite SiO₂(101) with 4.9 single silanols per nm²", "series": ["Adsorption of fluorinating gases on α-cristobalite SiO₂(101) with 4.9 single silanols per nm², changing the gas", "Adsorption of ClF on the metals, nitrides and oxides that meet in selective deposition, changing the surface"], "definition": "The energy of the slab with one adsorbate, less those of the relaxed clean slab and the free adsorbate, so that a negative one means binding. It has no zero-point, thermal or spin–orbit term.", "method": "Plane-wave PAW DFT, with a dipole correction and Gaussian smearing of 0.01 eV, extrapolated to none. r²SCAN+rVV10 relaxed the slabs at a cutoff of 570 eV with the Γ point. rev-vdW-DF2, RPBE-D3, HSE06-D3 and ωB97M-V are self-consistent single points on those structures, at 510 eV (570 for ωB97M-V). D3 is the dftd3 library's, with zero damping for RPBE and Becke–Johnson damping for HSE06. The free adsorbate is in a box, at Γ. The DFT code's cutoffs are the middle of a smooth edge, and its single points have its search for lower electronic states. The slab's runs have no spin, and that with the adsorbate was tested for a magnetic state.", "slab": "The slab was cut from the bulk crystal, with two sheets of tetrahedra. Its lowest layers are held at the bulk's places, and their cut bonds are capped with H. Its top was annealed with the learned potential PET-MAD-S 1.6, and r²SCAN+rVV10 then chose among several forms. Its cell has 64 O, 32 Si and 16 H, and one adsorbate on one side, which is 0.61 per nm².", "search": "The learned potential PET-MAD with D3 proposed poses from 80 starts and 24 further moves. DFT took a few steps in 10 trials, and went on to relax 4. The search was for the whole molecule, and didn't look for its reactions, whose products may lie much lower. Starts were put in contact, so a barrier may lie between the gas and a structure here.", "known_errors": "Against 14 measured energies of small molecules on hydroxylated silica, r²SCAN+rVV10 failed our check. It missed them by 0.51 eV on average (95% of their mean), mostly binding too strongly, and changes between like cases by 0.30 eV (326%). The other methods' errors in the energies were 83% in rev-vdW-DF2, 78% in RPBE-D3, 101% in HSE06-D3 and 93% in ωB97M-V. All but one of those cases set a powder against the best site of a small patch of glass, which has deep hollows and strained Si. They leave out additions across a Si–O bond, by a rule made after the first results. On quartz, the one crystal, r²SCAN+rVV10's error was 5%. None of those adsorbates had Cl or F. In 76 adsorptions of molecules on silicon and, less often, its oxide and nitride, mostly weak ones, the mean differences from our values corrected to CCSD(T) were 8% (0.05 eV) for r²SCAN+rVV10, 10% for rev-vdW-DF2, 12% for ωB97M-V, 15% for RPBE-D3 and 17% for HSE06-D3. In 70 random cases, two searches that were at least as thorough as this one differed by over 0.05 eV in five (by up to 1.2 eV, or about 50%), and in a sixth only one of them found a minimum with the molecule whole. So a lower structure is missed in a few per cent or more. In 25 cases, 1.3 to 2 times the area moved the energy by 0.02 eV on average (1%), and 0.19 at most. In 27 cases on nine crystalline faces, a slab half as thick again moved it by 0.01 eV on average (1%) and 0.08 at most, but on rutile TiO₂(110) the thickness moved it by up to 0.3 eV (12%).", "adsorption_energy_eV": {"r²SCAN+rVV10": -0.55, "rev-vdW-DF2": -0.52, "RPBE-D3": -0.36, "HSE06-D3": -0.44, "ωB97M-V": -0.36}, "agreement": "The 5 functionals agree on the sign. They span 0.19 eV, or 35% of r²SCAN+rVV10's value.", "log10_of_the_desorption_rate_per_s": {"about": "Only an estimate, which takes the binding energy for the barrier. Its prefactor of 1e15 per second is assumed, and could be off by two or three powers of ten. Each 0.1 eV of error in the energy is about another, and r²SCAN+rVV10 mostly binds too strongly, so the true rate is probably higher, and may lie outside the range. A reaction may come first.", "150 °C": {"r²SCAN+rVV10": 8, "range_over_the_functionals": [8, 11]}, "300 °C": {"r²SCAN+rVV10": 10, "range_over_the_functionals": [10, 12]}}, "in_r²SCAN+rVV10": {"geometry": {"about": "A bond here is a distance within 0.4 Å of the sum of two covalent radii, or 0.3 Å with H, and a partial one within about 0.7 Å.", "binding": "Its Cl is near enough to the surface's O for a long or partial bond. It accepts 2 hydrogen bonds.", "bonds_to_the_surface": {"adsorbate Cl to surface O (which had bonds to 1 H and 1 Si)": {"ang": [2.25], "bond_index_ICOBI": [0.2]}}, "hydrogen_bonds_ang": [{"surface O–H···F": 1.9}, {"surface O–H···Cl": 2.35}], "height_of_its_lowest_Cl_over_the_outermost_O_ang": 0.93, "its_most_changed_bonds_free_and_adsorbed_ang": {"Cl–F": [[1.633, 1.7]]}, "largest_move_in_the_slab_but_for_H_ang": {"O": 0.42}, "shortest_distance_to_its_periodic_images_ang": 11.59}, "parts_of_the_energy_eV": {"straining_the_slab": 0.16, "straining_the_adsorbate": 0.06, "joining_the_two_in_those_shapes": -0.77}, "rVV10's_term_within_the_whole_eV": -0.12, "bader_charges_e": {"net_on_the_adsorbate's_atoms": -0.11, "at_its_closest_bonds_before_and_after": {"adsorbate Cl": [0.4, 0.35], "surface O (which had bonds to 1 H and 1 Si)": [-1.46, -1.38]}}, "dipole_of_the_free_adsorbate_debye": 0.75, "shift_of_the_vacuum_level_on_adsorption_eV": 0.11, "vibrations": {"about": "Harmonic and unscaled. The slab is fixed. Modes against the surface are rough, and those under 100 cm⁻¹ aren't listed.", "free_per_cm": [793], "adsorbed_per_cm": [642, 232, 216, 132], "change_of_zero_point_energy_on_adsorption_eV": 0.04}, "other_relaxed_structures": [{"binding": "Its Cl is near enough to the surface's O for a long or partial bond. It accepts 2 hydrogen bonds.", "closest_bonds": ["adsorbate Cl to surface O (which had bonds to 1 H and 1 Si), 2.26 Å"], "energy_from_the_same_zero_eV": -0.48}, {"binding": "Its Cl is near enough to the surface's O for a long or partial bond. It accepts 1 hydrogen bond.", "closest_bonds": ["adsorbate Cl to surface O (which had bonds to 1 H and 1 Si), 2.30 Å"], "energy_from_the_same_zero_eV": -0.48}], "structure": {"about": "In Å, from the slab's nearest atom, with z along the outward normal.", "cell_ang": [[12.857, 0.0, 0.0], [-2.052, 12.692, 0.0], [0.0, 0.0, 25.0]], "adsorbate": ["F 0.76 -1.14 1.32", "Cl 2.07 -1.84 0.50"], "nearest_atoms_of_the_slab": ["H 0.00 0.00 0.00", "O 3.74 -2.75 -0.69", "H 2.97 0.23 -0.14", "H 4.65 -2.54 -0.41", "O -0.07 0.57 -0.78", "O 0.59 -1.47 -2.37", "O 3.57 0.97 -0.33", "Si 3.50 -3.29 -2.24", "O 1.95 -3.65 -2.44", "Si 0.48 -3.04 -2.72", "Si -0.26 -0.11 -2.24"]}}, "orbital_levels_from_the_vacuum_eV": {"about": "A thin slab's edges differ from a thick crystal's, and may be those of either face. An empty level within 1.2 eV of the vacuum is left out.", "r²SCAN+rVV10": {"clean_slab_over_the_whole_zone": {"highest_filled": -8.31, "lowest_empty": -1.59}, "free_adsorbate": {"highest_filled": -8.18, "lowest_empty": -4.26}, "with_the_adsorbate_on_the_mesh": {"highest_filled": -8.26, "lowest_empty": -4.0, "shares_of_those_on_the_adsorbate": [0.64, 0.84]}}, "HSE06": {"clean_slab_over_the_whole_zone": {"highest_filled": -9.17, "lowest_empty": -1.4}, "free_adsorbate": {"highest_filled": -9.08, "lowest_empty": -3.6}, "with_the_adsorbate_on_the_mesh": {"highest_filled": -9.16, "lowest_empty": -3.38, "shares_of_those_on_the_adsorbate": [0.67, 0.84]}}}, "runs_below": "They are those on the slab with its adsorbate, and any that ran out of memory. The references' had like inputs, and are left out with their warnings. The first steps were stopped after six on purpose, which the DFT code can call a failure.", "run_times": ["search for poses with the learned potential PET-MAD-S 1.6.0 and D3 (114 atoms): 1,051 s on 16 vCPUs (AMD EPYC).", "r²SCAN+rVV10 first steps from several poses in the DFT code, 3 runs (114 atoms): 176 to 480 s each on 8 vCPUs (AMD EPYC, Intel Xeon).", "r²SCAN+rVV10 relaxation, 4 runs (114 atoms): 49 to 138 s each on 8 vCPUs (AMD EPYC).", "r²SCAN+rVV10 forces at displaced structures, for vibrations, in the DFT code (114 atoms): 396 s on 8 vCPUs (AMD EPYC).", "r²SCAN+rVV10 single point, 3 runs (114 atoms): 78 to 223 s each on 8 vCPUs (AMD EPYC).", "rev-vdW-DF2 and RPBE single points (114 atoms): 45 s on 8 vCPUs (AMD EPYC).", "HSE06 single point (114 atoms): 17 s on one H200.", "ωB97M-V single point (114 atoms): 24 s on one H200."]}